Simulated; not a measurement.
{"material": "amorphous SiO₂/largely crystalline HfO₂ with an oxide layer of 50% Pr and 50% Zr", "family": "dipole layers between amorphous silica and largely crystalline hafnia", "design": {"dopant": "Zr", "codopant": "Pr", "share": 50}, "added_cations_1e14_per_cm2": {"Pr": 3.63, "Zr": 3.63}, "method": "Learned potentials made this structure. NEP89 quenched the two films, and PET-MAD relaxed them, and then, with every mass set to 25 u, melted the middle of the stack at 5000 K, held it at 3200 K for 4.5 ps, cooled it to 1400 K in 9 ps and then to 100 K, and relaxed it. r²SCAN in our DFT code at 500 eV (PAW, Γ point, dipole correction) then relaxed it for up to 12 steps, towards 0.12 eV/Å. Atoms tagged 0 stayed where the potentials put them, and those tagged 2 moved as one body. The undoped stacks' and crystalline oxides' values were calculated beforehand in our DFT code, with the same PAW files. A threshold shift is the vacuum step of a blank, which is the same stack with a layer of HfO₂, less this stack's. The learned potential is poor for open 4f shells, so it melted La in place of Pr, and only the DFT relaxation tells the two apart. There Pr is trivalent, with its 4f electrons held in the core, so their levels are left out of the gap.", "check_against_measurements": "This method missed its check: for six elements, differences between mean shifts were 0.32 V off, where 0.25 was allowed and predicting no change gives 0.44. That supports a large change's direction, and not its size. The other quantities are unchecked. No measured shift was compared for Pr. No measured shift was compared for Zr.", "limits": "There is no silicon channel, gate metal or fixed charge, and the layer was put at the interface by hand. The potentials have no explicit long-range electrostatics. PET-MAD's energies favour large dipoles more than r²SCAN's do, so it probably exaggerates differences between layers. The slab's free faces can set its gap. The melt's height is fixed by an assumed volume for each oxide, which the added thickness mostly repeats.", "note": "This is one small glass. Its step scatters from glass to glass by 0.6 to 1.2 V, depending on the layer, so only the mean of many is a prediction. A state's shares are as our DFT code divides it among the atoms, and another division would give other shares.", "caution": "Some of these results are doubtful; see the notes after them.", "zero_of_the_shifts": "The blank only adds HfO₂ to HfO₂, which should shift nothing, yet its vacuum step lies 0.26 ± 0.05 V from that of the stack with no layer, for an unknown cause. So the zero of these shifts is unsure by about that much, and those from the blank were mostly more negative than the measured ones.", "threshold_shift_of_all_cells_V": {"mean": -0.477, "standard_error": 0.066, "cells": 127, "mean_from_the_stack_with_no_layer": -0.214}, "r2SCAN": {"vacuum_step_hafnia_less_silica_eV": -1.139, "slab_gap_eV": 3.998, "highest_filled_state_shares": {"O": 0.95, "Si": 0.01, "Hf": 0.03, "Zr": 0.0, "Pr": 0.02}, "lowest_empty_state_shares": {"O": 0.36, "Si": 0.01, "Hf": 0.16, "Zr": 0.45, "Pr": 0.03}, "threshold_shift_V": -0.521, "largest_force_left_eV_per_angstrom": 2.092, "dopants": {"Pr": {"effective_coordination_number": 5.92, "oxygen_bond_angstrom": 2.436, "share_of_its_oxygens_on_Si": 0.4, "share_of_its_oxygens_on_Hf": 0.6}, "Zr": {"effective_coordination_number": 5.67, "oxygen_bond_angstrom": 2.11, "share_of_its_oxygens_on_Si": 0.23, "share_of_its_oxygens_on_Hf": 0.82}}, "Si_O_Si_bridges": 42, "oxygens_on_one_Si": 12, "O_O_bonds": 0}, "structure_from_the_learned_potentials": {"cell_angstrom": [10.5, 10.5, 29.0], "elements": "O O O O O O Si O O O O Si O Si O O O O O O Si Si O O O Si O O Si Si O O Si O O O Si Si O O O Si O Si O Si O O O O O Si Si Si O O Si Si O Si O Si O Si O O O Si O O O Si O Hf Hf O O Hf O Hf Hf O O Hf O O Hf O O O O O Hf Hf Hf O O O O O O Hf O Hf O O O Hf O Hf O Hf Hf Hf O O Hf O O O O O O Hf O O O O O O O O Hf O O O Hf Hf O O Hf Hf O O O O O O Zr O Pr O Pr Zr O O O Zr O Pr O O O Pr Zr O", "tags": "0111001010010010101010111001010000101100101101000110011100100100110111011222112211222222211111112221222212221112211111212111122211211221212221111111111111111111111111", "positions_angstrom": [[5.513, 0.102, 5.429], [9.753, 0.66, 9.793], [4.49, 3.61, 13.116], [6.152, 7.113, 10.36], [1.048, 9.253, 6.193], [4.401, 6.578, 8.318], [4.326, 3.47, 9.556], [0.268, 1.223, 5.388], [5.648, 0.918, 12.437], [9.171, 1.807, 7.374], [7.974, 6.078, 5.26], [6.083, 1.523, 10.958], [6.774, 4.021, 6.238], [9.333, 6.546, 8.002], [8.334, 0.378, 12.154], [2.059, 8.61, 8.506], [9.528, 8.83, 11.122], [5.366, 3.629, 8.32], [9.566, 6.716, 9.6], [2.837, 3.448, 8.88], [5.098, 7.685, 9.273], [8.251, 4.642, 6.039], [6.017, 5.442, 17.081], [2.708, 0.999, 13.152], [7.138, 2.705, 11.126], [6.03, 10.327, 8.443], [4.247, 4.987, 6.275], [6.422, 0.27, 9.939], [10.263, 1.562, 8.527], [2.442, 8.798, 10.042], [8.074, 7.434, 7.447], [4.642, 2.486, 6.021], [9.298, 1.867, 5.754], [9.106, 3.44, 5.317], [0.389, 0.353, 12.199], [2.879, 0.58, 5.928], [0.777, 5.063, 12.188], [3.857, 4.856, 12.301], [4.71, 0.629, 7.903], [7.489, 8.835, 5.333], [8.248, 4.712, 15.447], [4.408, 0.924, 6.313], [1.4, 7.808, 10.768], [1.875, 0.857, 11.764], [7.22, 0.104, 7.39], [7.6, 5.096, 16.864], [5.75, 8.758, 8.206], [9.016, 5.047, 7.428], [2.831, 7.26, 6.372], [1.821, 2.3, 11.047], [2.389, 10.282, 10.667], [1.318, 0.357, 6.308], [1.547, 7.996, 7.099], [1.533, 3.373, 9.864], [4.147, 4.624, 10.709], [1.066, 4.716, 10.627], [7.268, 7.373, 6.014], [4.265, 6.544, 6.695], [7.605, 8.91, 18.217], [5.257, 3.793, 6.707], [1.049, 0.831, 7.845], [6.076, 6.872, 11.975], [5.643, 7.14, 6.053], [7.098, 10.354, 5.778], [4.679, 2.12, 10.357], [3.976, 8.361, 10.227], [0.276, 7.023, 7.382], [9.575, 10.464, 11.267], [4.542, 6.351, 12.473], [0.227, 3.006, 9.023], [8.124, 0.929, 5.116], [10.316, 7.448, 10.851], [4.112, 0.679, 18.86], [0.477, 1.899, 23.453], [0.478, 7.154, 23.451], [5.73, 3.052, 23.875], [0.664, 8.999, 17.466], [8.2, 1.856, 16.219], [9.232, 8.303, 23.876], [9.229, 9.739, 22.348], [4.709, 0.64, 16.856], [6.744, 0.917, 17.496], [2.223, 8.301, 23.878], [7.477, 7.155, 23.456], [7.477, 0.65, 21.867], [3.977, 0.649, 21.865], [2.228, 4.488, 22.355], [5.728, 8.303, 23.884], [9.228, 5.861, 23.825], [6.165, 1.902, 19.964], [10.091, 2.414, 15.745], [2.059, 2.091, 19.836], [4.223, 4.376, 16.358], [3.996, 5.711, 19.541], [0.576, 0.555, 19.771], [8.182, 6.522, 17.483], [7.481, 3.376, 22.06], [3.978, 5.901, 21.87], [0.481, 5.892, 21.872], [2.775, 8.018, 15.45], [0.479, 3.366, 22.062], [3.977, 7.152, 23.456], [5.725, 0.612, 23.822], [2.227, 9.737, 22.346], [4.89, 2.512, 15.81], [0.478, 8.616, 22.053], [2.23, 5.859, 23.826], [5.729, 4.492, 22.35], [3.45, 5.902, 17.56], [4.189, 2.313, 20.031], [2.309, 5.144, 12.789], [5.727, 9.74, 22.352], [9.232, 4.49, 22.354], [9.518, 8.083, 18.287], [9.209, 4.458, 20.243], [2.246, 4.867, 20.222], [2.168, 7.538, 17.326], [5.823, 9.718, 20.287], [2.226, 3.048, 23.883], [8.75, 1.789, 19.564], [3.978, 3.375, 22.065], [2.743, 1.083, 16.529], [2.124, 9.872, 20.22], [7.578, 3.364, 19.731], [7.144, 5.798, 12.435], [9.227, 0.609, 23.82], [3.979, 8.623, 22.067], [0.477, 0.642, 21.868], [2.334, 3.77, 16.087], [5.527, 4.363, 20.199], [7.477, 5.902, 21.872], [0.488, 3.967, 18.091], [6.215, 7.609, 17.581], [9.228, 3.051, 23.88], [5.726, 5.861, 23.824], [7.272, 1.996, 14.536], [7.478, 1.906, 23.449], [0.37, 5.388, 19.56], [7.477, 8.623, 22.065], [2.226, 0.607, 23.818], [3.977, 1.902, 23.451], [1.908, 2.616, 17.825], [4.55, 9.042, 17.568], [2.737, 7.524, 19.29], [7.807, 3.704, 17.732], [8.843, 0.027, 15.741], [9.914, 7.112, 19.823], [4.365, 5.693, 14.929], [4.509, 7.549, 14.467], [5.292, 7.245, 19.348], [7.943, 3.753, 12.955], [3.86, 3.429, 18.365], [0.702, 0.229, 15.711], [4.47, 1.7, 13.858], [4.993, 10.481, 14.943], [5.968, 8.22, 12.9], [10.358, 6.428, 12.121], [4.016, 9.168, 19.558], [10.397, 4.129, 13.164], [0.225, 4.588, 15.634], [6.053, 7.924, 15.616], [0.516, 1.119, 17.894], [0.508, 6.448, 17.534], [7.203, 10.02, 13.91], [7.424, 0.207, 19.434], [9.389, 9.799, 19.898]]}, "structure_after_r2SCAN": {"cell_angstrom": [10.5, 10.5, 29.0], "elements": "O O O O O O Si O O O O Si O Si O O O O O O Si Si O O O Si O O Si Si O O Si O O O Si Si O O O Si O Si O Si O O O O O Si Si Si O O Si Si O Si O Si O Si O O O Si O O O Si O Hf Hf O O Hf O Hf Hf O O Hf O O Hf O O O O O Hf Hf Hf O O O O O O Hf O Hf O O O Hf O Hf O Hf Hf Hf O O Hf O O O O O O Hf O O O O O O O O Hf O O O Hf Hf O O Hf Hf O O O O O O Zr O Pr O Pr Zr O O O Zr O Pr O O O Pr Zr O", "tags": "0111001010010010101010111001010000101100101101000110011100100100110111011222112211222222211111112221222212221112211111212111122211211221212221111111111111111111111111", "positions_angstrom": [[5.513, 0.102, 5.429], [9.774, 0.596, 9.729], [4.548, 3.878, 13.359], [6.184, 6.99, 10.274], [1.048, 9.253, 6.193], [4.401, 6.578, 8.318], [4.328, 3.47, 9.557], [0.268, 1.223, 5.388], [5.823, 1.252, 12.459], [9.171, 1.807, 7.374], [7.974, 6.078, 5.26], [6.117, 1.6, 10.861], [6.774, 4.021, 6.238], [9.333, 6.546, 8.002], [8.435, 0.652, 12.074], [2.059, 8.61, 8.506], [9.384, 8.85, 11.208], [5.366, 3.629, 8.32], [9.562, 6.791, 9.594], [2.837, 3.448, 8.88], [5.118, 7.668, 9.274], [8.251, 4.642, 6.039], [6.399, 5.211, 16.176], [2.707, 0.866, 13.014], [7.162, 2.779, 10.786], [6.03, 10.327, 8.443], [4.247, 4.987, 6.275], [6.389, 0.249, 9.953], [10.263, 1.562, 8.527], [2.473, 8.837, 10.016], [8.074, 7.434, 7.447], [4.642, 2.486, 6.021], [9.298, 1.867, 5.754], [9.106, 3.44, 5.317], [0.464, 0.262, 12.084], [2.879, 0.58, 5.928], [0.822, 5.108, 11.945], [3.902, 4.963, 12.319], [4.71, 0.629, 7.903], [7.489, 8.835, 5.333], [8.763, 4.555, 14.858], [4.408, 0.924, 6.313], [1.331, 8.008, 10.794], [1.898, 0.862, 11.618], [7.22, 0.104, 7.39], [8.001, 4.81, 16.213], [5.75, 8.758, 8.206], [9.016, 5.047, 7.428], [2.831, 7.26, 6.372], [1.813, 2.357, 11.033], [2.482, 10.375, 10.492], [1.318, 0.357, 6.308], [1.547, 7.996, 7.099], [1.531, 3.398, 9.812], [4.181, 4.591, 10.766], [1.2, 4.857, 10.404], [7.268, 7.373, 6.014], [4.265, 6.544, 6.695], [8.099, 8.502, 17.692], [5.257, 3.793, 6.707], [1.049, 0.831, 7.845], [6.244, 6.784, 11.903], [5.643, 7.14, 6.053], [7.098, 10.354, 5.778], [4.633, 2.108, 10.353], [3.98, 8.318, 10.247], [0.276, 7.023, 7.382], [9.58, 10.489, 11.22], [4.654, 6.411, 12.503], [0.191, 3.007, 9.047], [8.124, 0.929, 5.116], [10.27, 7.54, 10.856], [4.498, 0.154, 18.322], [0.913, 1.441, 22.844], [0.914, 6.696, 22.842], [6.166, 2.594, 23.266], [1.315, 8.773, 17.326], [9.131, 1.464, 16.162], [9.667, 7.845, 23.267], [9.664, 9.281, 21.738], [5.113, 0.398, 16.439], [7.075, 0.306, 16.864], [2.658, 7.843, 23.268], [7.913, 6.697, 22.847], [7.913, 0.192, 21.258], [4.413, 0.191, 21.255], [2.664, 4.03, 21.745], [6.164, 7.845, 23.275], [9.664, 5.403, 23.216], [6.511, 1.484, 19.371], [10.735, 2.215, 15.324], [2.403, 1.535, 19.1], [4.488, 4.269, 15.75], [4.363, 5.28, 19.018], [1.122, -0.162, 19.0], [8.555, 6.2, 16.893], [7.917, 2.918, 21.451], [4.414, 5.443, 21.26], [0.917, 5.434, 21.263], [2.723, 8.502, 14.848], [0.915, 2.908, 21.453], [4.413, 6.694, 22.847], [6.161, 0.154, 23.212], [2.662, 9.279, 21.737], [5.338, 2.306, 15.427], [0.913, 8.158, 21.444], [2.666, 5.401, 23.217], [6.165, 4.034, 21.741], [3.551, 5.277, 17.176], [4.486, 1.83, 19.42], [2.303, 5.184, 12.705], [6.163, 9.282, 21.743], [9.667, 4.032, 21.744], [10.058, 7.73, 17.54], [9.649, 3.982, 19.639], [2.659, 4.308, 19.676], [2.791, 7.207, 16.546], [6.222, 9.216, 19.681], [2.662, 2.59, 23.273], [8.92, 1.43, 18.455], [4.414, 2.917, 21.456], [3.144, 0.901, 15.899], [2.677, 9.353, 19.71], [7.881, 3.016, 19.118], [7.163, 5.593, 12.363], [9.662, 0.151, 23.211], [4.414, 8.165, 21.458], [0.913, 0.184, 21.259], [2.75, 3.385, 15.4], [6.002, 3.988, 19.575], [7.912, 5.444, 21.263], [0.905, 3.85, 17.462], [6.699, 7.266, 16.972], [9.664, 2.593, 23.27], [6.162, 5.403, 23.215], [8.008, 1.799, 14.578], [7.914, 1.448, 22.84], [0.796, 4.991, 19.074], [7.913, 8.165, 21.456], [2.662, 0.149, 23.209], [4.412, 1.444, 22.841], [2.141, 2.291, 17.151], [4.668, 8.54, 16.898], [3.109, 7.006, 18.724], [8.127, 3.501, 17.172], [9.46, -0.4, 15.42], [10.386, 6.732, 19.081], [3.968, 6.277, 15.127], [4.716, 7.94, 14.186], [5.687, 6.783, 18.645], [8.159, 3.398, 12.771], [4.211, 2.934, 17.782], [1.294, -0.22, 15.011], [4.401, 1.698, 13.778], [5.126, 10.232, 14.499], [6.198, 8.24, 12.644], [10.42, 6.461, 12.072], [4.418, 8.611, 18.954], [10.49, 3.988, 12.702], [0.664, 4.442, 15.043], [6.486, 7.992, 15.176], [0.741, 0.792, 17.272], [0.898, 6.431, 16.458], [7.529, 10.075, 13.923], [7.786, -0.251, 18.854], [9.776, 9.493, 19.38]]}, "notes_on_the_results": {"known_limit": "Where our DFT code holds a lanthanide's 4f shell in the core, it uses pslibrary's PAW files with an added f projector. That projector was set by agreement with VASP, so a repeat in VASP isn't wholly independent. "}, "run_times": ["melt and quench of 2 cells with the learned potential PET-MAD, 64 runs (166 atoms): 2,256 to 5,454 s each on 4 vCPUs (AMD EPYC, Intel Xeon).", "r²SCAN relaxation in our DFT code, 128 runs (166 atoms): 138 to 1,035 s each on 16 vCPUs (AMD EPYC, Intel Xeon).", "HSE06 single point in our DFT code, 4 runs (166 atoms): 427 to 1,024 s each on 16 vCPUs (AMD EPYC, Intel Xeon)."]}